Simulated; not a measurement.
{"formula": "Rb2Sc2TiS6", "space_group": "C2/m", "property": "spin–orbit splittings at the band edges", "method": {"name": "r²SCAN with spin–orbit coupling", "program": "dft", "known_error": "In our tests on 11 semiconductors with no atom heavier than tellurium, r²SCAN's split-off energies were typically 5% under the measured ones (in Carrier and Wei, arXiv:cond-mat/0403409), while its gaps are usually too narrow, and its spin splittings have had only one test against measurement (Sakano et al., arXiv:1205.3005)."}, "notes": ["The bands, and so the gap, were made self-consistent with spin–orbit coupling, with no atom moved.", "The crystal has an inversion, which with time reversal keeps every level twofold, so no band's spins are split.", "Coordinates of k are in the reciprocal axes of the conventional cell.", "The remaining notes are on the crystal's structure and ground state.", "The gap in r²SCAN+rVV10 is typically 20 to 30% too narrow, by our tests."], "structure": {"cell": {"a": 6.378, "b": 11.01, "c": 8.037, "beta": 105.91}, "sites": [["Rb", "4g", 0, 0.17, 0], ["Sc", "4h", 0, 0.3329, 0.5], ["Ti", "2c", 0, 0, 0.5], ["S", "4i", 0.2578, 0, 0.3207], ["S", "8j", 0.2227, 0.1586, 0.6804]], "relaxed_in": "r²SCAN+rVV10", "starting_structure": "a calculated one from the Alexandria database"}, "values": {"r²SCAN_gap_without_the_coupling_eV": 1.29, "r²SCAN_gap_with_the_coupling_eV": 1.26, "valence_top_at": "Γ", "conduction_bottom_at": "zone-boundary point k = (0, 1, 0)", "valence_spin_splitting_meV": 0, "valence_spin_splitting_coefficient_α_eV_Å": 0, "conduction_spin_splitting_meV": 0, "conduction_spin_splitting_coefficient_α_eV_Å": 0}, "ground_state": {"method": "r²SCAN+rVV10", "program": "dft", "energy_above_hull_meV_per_atom": 9, "magnetic_order": "none"}, "notes_on_the_results": {"notes": ["Without the coupling, neither edge is a threefold level that lies clear of the other bands, so no split-off energy is given."]}, "run_times": {"this_property": ["r²SCAN single point, 2 runs (11 atoms): 7 s (36 k-points) and 15 s (180 k-points) on 4 vCPUs (Intel Xeon).", "r²SCAN single point with band energies (11 atoms, 36 k-points, bands at 83 k-points): 7 s on 16 vCPUs (Intel Xeon).", "r²SCAN single point with band energies (11 atoms, 36 k-points, bands at 43 k-points): 13 s on 4 vCPUs (Intel Xeon).", "r²SCAN+SOC single point with band energies (11 atoms, 36 k-points, with a search for the band edges over many further k-points): 12 s on 16 vCPUs (Intel Xeon).", "Together these used 7.4 vCPU-minutes."]}}